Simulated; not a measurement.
{"formula": "GaAlF6", "space_group": "R-3", "property": "Seebeck coefficient against doping and temperature", "of": {"carriers": "holes"}, "method": {"name": "Boltzmann equation at a constant relaxation time, on r²SCAN's bands with spin–orbit coupling", "program": "The DFT code and BoltzTraP2 26.3.1", "known_error": "In our only tests with gaps over 1 eV in r²SCAN, on three oxides and TiCoSb, whose gaps reach 2.2 eV, it fell short of all 14 measured coefficients, typically by a third."}, "notes": ["BoltzTraP2 interpolated the bands from 128 k-points that symmetry leaves distinct, and misses further points near the edges by about 1 meV.", "Each mass is that of one parabolic band with as many holes and the same conductivity or Seebeck coefficient.", "The values without an axis are for grains of all orientations side by side.", "While one sign of carrier conducts, the coefficient depends on how the relaxation time changes with energy, and not on its length. The second set of values has scattering in proportion to the density of states, which in doped crystals missed measurements by more, nearly always falling short, and sometimes had the wrong sign.", "Doping only moves the Fermi level in the static crystal's bands, which is crude at 10²¹ per cm³. Phonon drag and polarons are left out, and whether the crystal can be so doped or so heated isn't calculated.", "The remaining notes are on the crystal's structure and ground state.", "The gap of a halide in r²SCAN is typically 25 to 35% too narrow, by our tests."], "caution": "Some of these results are doubtful; see the notes after them.", "structure": {"cell": {"a": 4.903, "c": 12.792}, "sites": [["Ga", "3a", 0, 0, 0], ["Al", "3b", 0, 0, 0.5], ["F", "18f", 0.0082, 0.3986, 0.2481]], "relaxed_in": "r²SCAN", "starting_structure": "a calculated one from the Alexandria database"}, "values": {"net_doping_per_cm3": [1e+18, 1e+19, 1e+20, 1e+21], "seebeck_coefficient_microvolt_per_K": {"300 K": [834, 636, 438, 245], "600 K": [898, 699, 501, 303], "900 K": [926, 728, 529, 331]}, "seebeck_coefficient_with_scattering_by_density_of_states_microvolt_per_K": {"300 K": [772, 573, 376, 189], "600 K": [858, 660, 462, 266], "900 K": [897, 699, 501, 303]}, "seebeck_coefficient_by_axis_microvolt_per_K": {"a": {"300 K": [855, 656, 458, 264], "600 K": [909, 711, 513, 314], "900 K": [933, 735, 536, 337]}, "c": {"300 K": [813, 615, 417, 225], "600 K": [882, 684, 485, 288], "900 K": [915, 717, 519, 320]}}, "conductivity_over_relaxation_time_1e18_per_ohm_m_s": {"300 K": [0.0035, 0.035, 0.35, 3.6], "600 K": [0.0031, 0.031, 0.31, 3.1], "900 K": [0.0025, 0.025, 0.25, 2.5]}, "conductivity_over_relaxation_time_by_axis_1e18_per_ohm_m_s": {"a": {"300 K": [0.0027, 0.027, 0.27, 2.8], "600 K": [0.0027, 0.027, 0.27, 2.7], "900 K": [0.0023, 0.023, 0.23, 2.2]}, "c": {"300 K": [0.0053, 0.053, 0.53, 5.1], "600 K": [0.004, 0.04, 0.4, 3.9], "900 K": [0.003, 0.03, 0.3, 3.0]}}, "fermi_level_below_the_valence_band_top_eV": {"300 K": [-0.18, -0.12, -0.06, 0.0], "600 K": [-0.42, -0.3, -0.18, -0.06], "900 K": [-0.69, -0.51, -0.33, -0.15]}, "conductivity_mass_in_electron_masses": {"300 K": [8.0, 8.0, 8.0, 7.9], "600 K": [9.0, 9.0, 9.0, 9.1], "900 K": [11, 11, 11, 11]}, "seebeck_mass_in_electron_masses": {"300 K": [14, 14, 14, 14], "600 K": [11, 11, 11, 11], "900 K": [9.5, 9.5, 9.5, 9.3]}, "highest_power_factor_over_relaxation_time_1e10_W_per_m_K2_s": {"300 K": 21, "600 K": 28, "900 K": 27}, "doping_at_that_power_factor_per_cm3": {"300 K": 1e+21, "600 K": 1e+21, "900 K": 1e+21}, "seebeck_coefficient_at_that_power_factor_microvolt_per_K": {"300 K": 245, "600 K": 303, "900 K": 331}, "gap_of_these_bands_eV": 7.4}, "ground_state": {"method": "r²SCAN", "program": "dft", "energy_above_hull_meV_per_atom": 4, "magnetic_order": "none"}, "notes_on_the_results": {"notes": ["The holes are so heavy that they may hop rather than move in bands, which the calculation assumes.", "The bands have a gap of 7.40 eV, against a gap of 7.41 eV without spin–orbit coupling.", "Within 0.3 eV of their top, the valence bands have maxima at Γ (one valley), at Γ (one valley, 0.02 eV lower), at the zone-boundary point k = (0, 0, 1.5) (one valley, 0.25 eV lower), at the zone-boundary point k = (0.5, 0, 0.5) (3 valleys, 0.28 eV lower) and further off at other points. Here k is in the reciprocal axes of the conventional cell. Valleys with a barrier of under 15 meV between them count as one.", "The highest power factor is sought among the dopings of 10¹⁷ to 10²¹ per cm³ that give the coefficient the carriers' own sign, and leave the Fermi level within 0.5 eV of the gap. At 300, 600 and 900 K it is still rising at one of those limits."]}, "run_times": {"this_property": ["r²SCAN+SOC single point with band energies, 3 runs (8 atoms, 100 k-points): from 7 s (bands at 27 k-points) to 14 s (bands at 74 k-points) on 16 vCPUs (AMD EPYC), summing to 30 s.", "BoltzTraP2, band interpolation and Boltzmann transport (8 atoms, 10 bands, 128 irreducible k-points): 11 s on 4 vCPUs (AMD EPYC).", "BoltzTraP2, band interpolation and search for valleys (8 atoms, 10 bands, 128 irreducible k-points): 5 s on 4 vCPUs (AMD EPYC).", "Together these used 9.1 vCPU-minutes."]}}